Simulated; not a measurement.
{"formula": "SrNiS2", "space_group": "P4/nmm", "property": "relaxed structure and formation energy", "method": {"name": "r²SCAN", "program": "dft", "known_error": "On magnetic metals in our tests, it missed measured formation enthalpies by 0.08 eV per atom and volumes by 2% on average. Its competing phases and elements may have used any of our builds. Put on one zero, their energies agreed within 0.13 meV per atom in nine of ten, but about one magnetic run in fifty ended in another state."}, "notes": ["A learned potential took the relaxation's first steps, and DFT finished it. No distortion of lower symmetry was looked for, except any that an order of spins or orbitals brings, so the crystal may be unstable against one.", "The hull is built from a list of measured and predicted phases of these elements, in the same method. Most of those were relaxed by a learned potential and then loosely by DFT, which in a few left the potential's cell as it was.", "In our tests the cohesive energies of 22 transition metals missed by 0.4 eV per atom on average, and a compound carries its elements' errors in proportion.", "The states at the Fermi level are averaged over about 0.1 eV.", "A label such as S1 counts that element's sites, in the structure's order.", "Our list of phases has no other structure of this formula, so none was compared.", "Without a U, r²SCAN can turn an insulating sulfide or selenide with moments into a metal, as r²SCAN did GaV₄S₈ in our tests, though most such metals had no gap in HSE06 either.", "r²SCAN can give a metal moments that are too large, or that the real one lacks, and can choose the wrong order."], "values": {"formation_energy_eV_per_atom": -1.384, "energy_above_hull_meV_per_atom": 92, "cohesive_energy_eV_per_atom": 4.47, "band_gap_eV": 0.0, "states_at_fermi_level_per_eV_per_atom": 0.1, "unenhanced_sommerfeld_coefficient_mJ_per_K2_per_mol_of_atoms": 0.24, "density_g_per_cm3": 4.31, "volume_Å3_per_atom": 20.29, "magnetic_order": "antiferromagnetic", "kind_of_order_is_decided_in_this_method": true, "net_moment_μB_per_formula_unit": 0.0, "dimensions_of_bonding": 3, "is_polar": false, "nearest_neighbours_Å": {"Ni–S": 2.28, "Sr–S": 2.98}, "neighbours": {"Sr": "9 S (1 at 2.98, 4 at 3.07 and 4 at 3.46 Å) and 1 Ni at 3.46 Å", "Ni": "5 S (4 at 2.28 and 1 at 2.29 Å) [NiS₅ square pyramid]", "S1": "4 Ni at 2.28 Å and 4 Sr at 3.46 Å", "S2": "1 Ni at 2.29 Å and 5 Sr (1 at 2.98 and 4 at 3.07 Å)"}, "shortest_distances_of_other_pairs_Å": {"Ni–Ni": 3.4}, "lowest_mixture_of_other_formulas": [{"formula": "NiS", "space_group": "P6_3/mmc", "share_of_atoms": 0.5, "formation_energy_eV_per_atom": -0.486}, {"formula": "SrS", "space_group": "Fm-3m", "share_of_atoms": 0.5, "formation_energy_eV_per_atom": -2.464, "structure_is_from": "the Materials Project"}], "energy_above_that_mixture_meV_per_atom": 92}, "structure": {"origin_choice": 2, "cell": {"a": 4.312, "c": 8.729}, "sites": [["Sr", "2c", 0.25, 0.25, 0.3104], ["Ni", "2c", 0.25, 0.25, 0.9139], ["S", "2a", 0.75, 0.25, 0], ["S", "2c", 0.25, 0.25, 0.6512]], "relaxed_in": "r²SCAN", "before_relaxation": {"source": "a calculated one from the Open Quantum Materials Database", "space_group": "P4/nmm", "origin_choice": 2, "cell": {"a": 4.28, "c": 8.793}, "sites": [["Sr", "2c", 0.25, 0.25, 0.3078], ["Ni", "2c", 0.25, 0.25, 0.9085], ["S", "2a", 0.75, 0.25, 0], ["S", "2c", 0.25, 0.25, 0.6479]]}}, "notes_on_the_results": {"notes": ["Through its 9 S, Sr shares faces with 4 Sr and 5 Ni, edges with 8 Sr, and corners with 4 Sr and 5 Ni. Through its 5 S, Ni shares faces with 5 Sr, edges with 4 Ni, and corners with 5 Sr and 4 Ni (Ni–S–Ni 142°).", "The formation energy is relative to fcc Sr (ferromagnetic in r²SCAN, unlike the real metal; the moments lower that metal by about 8 meV per Sr atom), ferromagnetic fcc Ni and orthorhombic S₈.", "It has no gap, as the valence and conduction bands overlap, by at least 0.27 eV."]}, "run_times": {"relaxation_and_ground_state": ["The learned potential PET-OMat, first guess at the structure, which DFT may not use (8 atoms): 14 s on 4 vCPUs (AMD EPYC).", "r²SCAN single point, 9 runs: from 6 s (8 atoms, 192 k-points, light settings) to 39 s (16 atoms, 98 k-points, spin-polarised, light settings) on 4 vCPUs, summing to 2.6 min.", "r²SCAN single point, 3 runs (16 atoms, spin-polarised): from 5 s (96 k-points, light settings) to 28 s (280 k-points) on 16 vCPUs, summing to 39 s.", "r²SCAN relaxation, 5 runs (spin-polarised): from 13 s (8 atoms, 294 k-points, 5 steps) to 25 s (16 atoms, 108 k-points, 6 steps) on 16 vCPUs (Intel Xeon), summing to 92 s.", "r²SCAN single point with band energies, 2 runs (16 atoms, 280 k-points, spin-polarised): 12 s (bands at 22 k-points) and 48 s (bands at 143 k-points) on 16 vCPUs.", "Together these used 62 vCPU-minutes."]}}